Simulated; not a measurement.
{"property": "formation energy and charge levels of a defect in a 2D semiconductor or insulator", "host": "monolayer MoS₂ (2H)", "formula": "MoS2", "defect": "Ag on a site of S", "symbol": "Ag_S", "series": ["Atoms on a site of S, in monolayer MoS₂, with what is put in changing", "Monolayers with Ag on the site of an anion, with the host changing"], "method": "Plane-wave PAW DFT in our DFT code, on a free-standing monolayer that repeats only in its plane, with no symmetry and no vibrations. r²SCAN+rVV10 made 63 rough relaxations in a cell of 48 sites at one k-point, from different sites, remade bonds, random moves and net spins, and from the lowest neutral shapes among 120 relaxations in the learned potential PET-MAD and in another. r²SCAN+rVV10 relaxed the lowest few at each charge in the main cell of 108 sites at Γ, and HSE06, which has no dispersion here, relaxed the lowest few of those, and each charge's shape at the next. r²SCAN+rVV10 also tried HSE06's lowest. rev-vdW-DF2 relaxed only r²SCAN+rVV10's lowest, or failing that HSE06's. Each of these three functionals has its own lattice, which is held. Forces were brought under 0.025 eV/Å. The charges from −2 to +2 were tried. The screened hybrid is a single point on HSE06's structure. It is r²SCAN with a share of exact exchange that follows the sheet's calculated screening, from 6% at short range to 100% at long range. Spin–orbit coupling is only in the values that name it, which are single points with any moment along the normal. Each listed charge's lowest state in the main cell was tested by our DFT code's search for lower electronic states. A charged cell is corrected to a lone defect by our own form of the dielectric-slab correction (after Komsa and others, Phys. Rev. X 4, 031044), with r²SCAN+rVV10's static polarisabilities and the far atoms' potentials.", "lab_check_and_known_error": "This kind missed its lab check for levels, sites and ionisation energies, and passed it for the type of doping. The levels were measured by tunnelling in Mo and W dichalcogenides on substrates, while these sheets are free, and are themselves uncertain by 0.1 to 0.35 eV. With spin–orbit shifts added, HSE06's one-electron levels missed 21 measured depths by 0.30 eV on average (14% of the gap, against a mark of 10%), mostly by being shallower, and ordered 87% of clearly different pairs rightly. Its charge transition levels missed 12 by 0.29 eV (15%), the screened hybrid's by 0.27 (14%), and both ordered only 55% rightly. HSE06 had the measured type of doping in 24 of 26 cases, and the site, shape or spin in 10 of 14, some of them measured on thicker crystals, and two hosts' ionisation energies missed by 3% on average. Before doubtful measurements were set aside those were 25 of 29, 10 of 15 and, for three hosts, 6%. No formation energy was checked against a measurement. In r²SCAN+rVV10, and mostly in Mo and W dichalcogenides, a cell about twice as large moved formation energies and levels by 0.02 eV on average (under 1% of the mean energy or gap), though a shallow carrier's can move by 0.2. In that functional VASP repeated 49 formation energies to 0.02 eV on average (0.7% of their mean size), and 99 levels to under 0.01 eV (0.3% of the gap). In 59 cases from across this kind, a search with three times the starts found an HSE06 state that was over 0.1 eV lower (4% of a typical gap) at 10 of 195 charges, by up to 0.85 eV, though at none in a Mo or W dichalcogenide.", "definitions": "A defect counts as named while its guests stay near their sites and no other atom leaves its own by most of a bond. Other defects of the same atoms, such as swaps, weren't searched in full. Charge transition levels are thermodynamic, between the lowest shapes and spins found at each charge, and include the weakly screened energy of charging a sheet in vacuum. Of the band gaps, only the screened hybrid's and G₀W₀'s have that energy too, so a level just beyond another method's edge (a negative depth) can be inside a free sheet's gap. The screened hybrid's depths can be a few tenths of an eV too large, as its gap is mostly wider than G₀W₀'s and lacks spin–orbit coupling. A substrate or a dielectric would narrow the gap, and make donors and acceptors shallower. A carrier spreads over the cell if its mean weight on the outer half of the atoms is over 60% of that on all. A charge that is only such a carrier isn't counted, and a method that doesn't hold a charge has no value for its levels. A defect that is positive at mid-gap acts as a donor, and one that is negative as an acceptor, while a neutral one may still be a deep trap. There two charges are given where a level lies within 0.1 eV, and a neutral defect's spread carrier counts as given up. The screening length is 2π times the in-plane polarisability. One-electron levels are Kohn–Sham eigenvalues above that method's valence band, aligned by the far atoms with no charge correction. They're among the ten bands on either side of the last filled one, less those that spread over the cell. Without spin or spin–orbit coupling each holds two electrons. HSE06's solid reservoirs have r²SCAN+rVV10's cells, which are scaled to its own minimum unless they hold layers, chains or molecules. In a limit that is rich in one of the host's elements, the monolayer sets the other's, and no further compound is considered. A method in which the monolayer is unstable against its elements has no such limits. Heights count from the bent sheet, and nearest atoms are in Å from the defect's middle, with z along the normal. Moments are Hirshfeld's. A small v is a vacancy.", "notes": ["At the charge +2, r²SCAN+rVV10 didn't hold a further hole at the defect.", "In HSE06 the level to the charge -2 lies well inside the conduction band, and isn't listed."], "host_values": {"lattice_constants_Å": {"HSE06": [3.15], "r²SCAN+rVV10": [3.172], "rev-vdW-DF2": [3.17]}, "bonds_in_HSE06_Å": {"Mo–S": [2.39]}, "band_gap_eV": {"HSE06": 2.22, "screened hybrid": 2.75, "r²SCAN+rVV10": 1.77, "rev-vdW-DF2": 1.73, "r²SCAN+rVV10 with spin–orbit coupling": 1.73, "G₀W₀ from r²SCAN, on HSE06's structure": 2.49}, "valence_band_from_the_vacuum_eV": {"HSE06": -6.38, "screened hybrid": -6.66, "r²SCAN+rVV10": -6.16, "rev-vdW-DF2": -6.16, "r²SCAN+rVV10 with spin–orbit coupling": -6.12}, "static_screening_length_in_r²SCAN+rVV10_Å": 42.2, "formation_energy_eV_per_formula_unit": {"HSE06": -2.92, "r²SCAN+rVV10": -2.78, "rev-vdW-DF2": -2.68}}, "formation_energy_when_neutral_eV": {"from fcc Ag and α-S": {"HSE06": 3.21, "r²SCAN+rVV10": 3.47, "rev-vdW-DF2": 3.34}, "on the two limits": "They are lower bounds, since a guest's own compounds with the host's elements may form first, which can raise them by several eV.", "Mo-rich, with Ag from fcc Ag": {"HSE06": 1.74, "r²SCAN+rVV10": 2.09, "rev-vdW-DF2": 2.0}, "S-rich, with Ag from fcc Ag": {"HSE06": 3.21, "r²SCAN+rVV10": 3.47, "rev-vdW-DF2": 3.34}}, "charge_with_the_Fermi_level_at_mid_gap": {"HSE06": "0", "screened hybrid": "0", "r²SCAN+rVV10": "0", "rev-vdW-DF2": "0"}, "charges_stable_within_the_gap": {"HSE06": [1, 0, -1], "screened hybrid": [1, 0, -1]}, "charge_transition_levels": [{"transition": "(+1/0)", "from_the_vacuum_eV": {"HSE06": -5.54, "screened hybrid": -5.53, "r²SCAN+rVV10": -5.54, "rev-vdW-DF2": -5.53, "r²SCAN+rVV10 with spin–orbit coupling": -5.54}, "above_the_valence_band_eV": {"HSE06": 0.83, "screened hybrid": 1.13, "r²SCAN+rVV10": 0.62, "rev-vdW-DF2": 0.63, "r²SCAN+rVV10 with spin–orbit coupling": 0.59}, "below_the_conduction_band_eV": {"HSE06": 1.39, "screened hybrid": 1.62, "r²SCAN+rVV10": 1.14, "rev-vdW-DF2": 1.1, "r²SCAN+rVV10 with spin–orbit coupling": 1.14}}, {"transition": "(0/-1)", "from_the_vacuum_eV": {"HSE06": -4.61, "screened hybrid": -4.56, "r²SCAN+rVV10": -4.58, "rev-vdW-DF2": -4.55, "r²SCAN+rVV10 with spin–orbit coupling": -4.58}, "above_the_valence_band_eV": {"HSE06": 1.77, "screened hybrid": 2.09, "r²SCAN+rVV10": 1.58, "rev-vdW-DF2": 1.61, "r²SCAN+rVV10 with spin–orbit coupling": 1.55}, "below_the_conduction_band_eV": {"HSE06": 0.45, "screened hybrid": 0.66, "r²SCAN+rVV10": 0.19, "rev-vdW-DF2": 0.12, "r²SCAN+rVV10 with spin–orbit coupling": 0.18}}], "agreement_of_the_methods": "HSE06, r²SCAN+rVV10 and rev-vdW-DF2 agree on the sign of the formation energy from the elements, and span 0.26 eV, or 7% of the largest. HSE06, screened hybrid, r²SCAN+rVV10 and rev-vdW-DF2 agree on its charge at mid-gap. From the vacuum, the 4 functionals' (+1/0) levels span 0.01 eV, or 0% of HSE06's gap. From the vacuum, the 4 functionals' (0/-1) levels span 0.06 eV, or 3% of HSE06's gap.", "states": [{"charge": 1, "method": "HSE06", "net_spin_μB": 0, "structure": "One Ag lies 0.64 Å outwards from a site of S, with 3 Mo at 2.85 Å.", "Bader_charges_e": ["Ag +0.20"], "one_electron_levels_in_the_gap_eV": {"HSE06": ["1.53 (×2): empty, 65% on Mo, 28% on S, 7% on Ag"], "r²SCAN+rVV10 with spin–orbit coupling": ["1.01 (×4): empty"]}, "charge_correction_eV": 0.84, "nearest_atoms": ["Ag 0.00 0.00 2.15", "Mo 0.00 -1.80 -0.06", "Mo 1.55 0.90 -0.06", "Mo -1.56 0.90 -0.06", "S 1.54 2.68 1.51", "S 1.55 -2.68 1.51", "S 3.09 -0.01 1.51", "S -3.10 -0.01 1.51", "S -1.55 2.68 1.51", "S -1.56 -2.68 1.51", "S 0.00 0.00 -1.60"]}, {"charge": 0, "method": "HSE06", "net_spin_μB": 1, "structure": "One Ag lies 0.61 Å outwards from a site of S, with 3 Mo at 2.83 and 2.87 (×2) Å.", "largest_moments_μB": ["Mo 0.48", "Mo 0.43", "Mo -0.07"], "Bader_charges_e": ["Ag +0.19"], "one_electron_levels_in_the_gap_eV": {"HSE06": ["0.83: up, filled, 65% on Mo, 28% on S, 7% on Ag", "1.77: up, empty, 67% on Mo, 25% on S, 7% on Ag", "1.91: down, empty, 67% on Mo, 26% on S, 7% on Ag", "2.04: down, empty, 65% on Mo, 29% on S, 7% on Ag"], "r²SCAN+rVV10 with spin–orbit coupling": ["0.88: filled", "1.25: empty", "1.38: empty", "1.49: empty"]}, "nearest_atoms": ["Ag 0.00 0.00 2.12", "Mo 0.01 -1.82 -0.05", "Mo 1.62 0.83 -0.09", "Mo -1.60 0.84 -0.10", "S 1.56 2.62 1.50", "S -1.55 -2.70 1.52", "S -1.55 2.63 1.50", "S 1.57 -2.71 1.52", "S 3.13 -0.05 1.52", "S -3.11 -0.05 1.51", "S 0.01 -0.03 -1.60"]}, {"charge": -1, "method": "HSE06", "net_spin_μB": 2, "structure": "One Ag lies 0.57 Å outwards from a site of S, with 3 Mo at 2.85 Å.", "largest_moments_μB": ["Mo 0.60", "Mo 0.60", "Mo 0.60", "Ag 0.09", "Mo -0.08", "Mo -0.08", "Mo -0.08"], "Bader_charges_e": ["Ag +0.16"], "one_electron_levels_in_the_gap_eV": {"HSE06": ["1.04 (×2): up, filled, 66% on Mo, 26% on S, 7% on Ag", "0.08: down, filled, 59% on Mo, 41% on S"], "r²SCAN+rVV10 with spin–orbit coupling": ["0.10: filled", "1.11 (×2): filled"]}, "charge_correction_eV": 0.7, "nearest_atoms": ["Ag 0.00 0.00 2.07", "Mo 0.00 -1.85 -0.10", "Mo -1.60 0.92 -0.10", "Mo 1.60 0.92 -0.10", "S -3.11 0.00 1.51", "S -1.55 2.69 1.51", "S 1.55 -2.69 1.51", "S 3.10 0.00 1.51", "S 1.55 2.69 1.51", "S -1.56 -2.69 1.51", "S 0.00 0.00 -1.60"], "next_states_found": [{"higher_by_eV": {"HSE06": 0.18}, "net_spin_μB": 0, "structure": "One Ag lies 0.57 Å outwards from a site of S, with 3 Mo at 2.83 (×2) and 2.88 Å. Its moments are opposed (a broken-symmetry state), so this isn't a true gap between multiplets."}, {"higher_by_eV": {"HSE06": 0.33}, "net_spin_μB": 0, "structure": "One Ag lies 0.58 Å outwards and 0.08 Å sideways from a site of S, with 3 Mo at 2.82 (×2) and 2.86 Å."}]}], "run_times": ["r²SCAN+rVV10 single point in our DFT code (48 atoms): 16 s on 4 vCPUs (AMD EPYC).", "r²SCAN+rVV10 rough relaxations of the search, up to eight in turn, in our DFT code, 16 runs (48 atoms): 35 to 1,434 s each on 4 vCPUs (AMD EPYC, Intel Xeon).", "relaxations with a learned potential, and not DFT (48 atoms): 6 s on one shared H100.", "relaxations with the learned potential PET-MAD, and not DFT (48 atoms): 91 s on 16 vCPUs (AMD EPYC).", "r²SCAN+rVV10 single point in our DFT code, 6 runs (108 atoms): 25 to 84 s each on 16 vCPUs (AMD EPYC, Intel Xeon).", "r²SCAN+rVV10 relaxation in our DFT code, 8 runs (108 atoms): 41 to 110 s each on 16 vCPUs (AMD EPYC).", "HSE06 single point in our DFT code (108 atoms): 13 s on one H200.", "HSE06 relaxation in our DFT code, 5 runs (108 atoms): 69 to 683 s each on 16 vCPUs (AMD EPYC, Intel Xeon).", "HSE06 relaxation in our DFT code (108 atoms): 22 s on one H200.", "HSE06 search for a lower electronic state in our DFT code, 4 runs (108 atoms): 29 to 43 s each on one H200.", "r²SCAN+rVV10 search for a lower electronic state in our DFT code, 5 runs (108 atoms): 135 to 538 s each on 16 vCPUs (AMD EPYC, Intel Xeon).", "screened hybrid single point in our DFT code (108 atoms): 22 s on one H200.", "screened hybrid single point with a search for a lower electronic state in our DFT code, 4 runs (108 atoms): 27 to 91 s each on one H200.", "rev-vdW-DF2 single point in our DFT code (108 atoms): 21 s on 16 vCPUs (AMD EPYC).", "rev-vdW-DF2 relaxation with a search for a lower electronic state in our DFT code, 4 runs (108 atoms): 64 to 338 s each on 16 vCPUs (Intel Xeon).", "r²SCAN+rVV10 spin–orbit single point in our DFT code (108 atoms): 10 s on one H200.", "r²SCAN+rVV10 spin–orbit single point with a search for a lower electronic state in our DFT code, 4 runs (108 atoms): 14 to 29 s each on one H200."]}